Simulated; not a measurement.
{"formula": "BeCdSi2P4", "space_group": "I-4", "property": "point defect", "of": {"defect": "P on Si's site", "site": ["Si", "2d", 0, 0.5, 0.75]}, "method": {"name": "HSE06 supercell at one k-point, with the atoms held where r²SCAN left them after a search in PBEsol, and corrected for its size", "program": "VASP 6.6.1, with our DFT code for the band gap and the permittivities, and pydefect 0.10.1 for the correction"}, "notes": ["Only the nearest neighbours are listed, so longer bonds may be left out.", "The remaining notes are on the crystal's structure and ground state.", "The gap in r²SCAN is typically 20 to 30% too narrow, by our tests."], "caution": "Some of these results are doubtful; see the notes after them.", "structure": {"cell": {"a": 5.376, "c": 10.466}, "sites": [["Be", "2a", 0, 0, 0], ["Cd", "2c", 0, 0.5, 0.25], ["Si", "2b", 0, 0, 0.5], ["Si", "2d", 0, 0.5, 0.75], ["P", "8g", 0.2257, 0.2668, 0.8856]], "relaxed_in": "r²SCAN", "starting_structure": "a calculated one from the Open Quantum Materials Database"}, "values": {"host_band_gap_eV": 2.06, "stable_charges": null, "transition_levels": [{"charges": "+1/0", "above_valence_band_eV": null, "below_conduction_band_eV": null}, {"charges": "0/-1", "above_valence_band_eV": null, "below_conduction_band_eV": null}]}, "ground_state": {"method": "r²SCAN", "program": "our DFT code", "energy_above_hull_meV_per_atom": 48, "magnetic_order": "none"}, "notes_on_the_results": {"notes": ["Charges from +1 to −3 were calculated, in a supercell of 48 atoms whose images lie 10.0 Å apart. There, at one mean-value k-point, away from Γ, VASP relaxed 22 defect structures with PBEsol, and then, with r²SCAN, the best at each charge that the defect held. A relaxation stops, often at its first step in the second functional, once it is predicted to gain under 4 meV more in the first or 8 meV in the second, and that gain is counted. One that runs out of steps may have up to 50 meV left. The size correction (after Kumagai and Oba) uses a static permittivity of 11.1 to 11.3 by axis. Of two sites it is on the one that is lowest at a charge of +1, by 0.31 eV in PBEsol. Its other charges were started only there, and on another site its levels may differ.", "VASP then ran HSE06 on four of the defect's structures and on the perfect cell, with the atoms held. Those are the states that were stable in r²SCAN or might become so, and the hybrid hasn't tested any other charge. The valence-band top is the perfect cell's highest level, moved by r²SCAN's step from its k-point to the true top, and the gap of 2.1 eV is HSE06's by our DFT code.", "As the Fermi level rises through the gap, the defect's charge seems to go from +1 to 0, then −1. (+1/0) isn't settled: at a charge of 0, the study in r²SCAN, with self-interaction taken out, traps its electron, and the hybrid binds it less than that study does, and by under 0.6 eV if at all, on a structure from that study. Whatever that state's energy, the charges +1 and −1 cross 1.92 eV above the valence-band top and 0.13 eV below the conduction-band bottom, so the donor level is at least that deep. (0/−1) isn't settled: at a charge of 0, the study in r²SCAN, with self-interaction taken out, traps its electron, and the hybrid binds it less than that study does, and by under 0.6 eV if at all, on a structure from that study. The charge of −1 may not be stable at all, since the state at a charge of 0 may lie lower.", "Counting from the valence-band top, the study from r²SCAN's energies, in the same gap, has (+1/0) at 1.67 eV. That study's energy at a charge of 0 isn't plain r²SCAN's, whose self-interaction tends to spread a carrier. The trapped electron's energy is taken from its orbital, as calculated in the same structure without that carrier. Not all of that study's levels are settled.", "At a charge of +1, it has 4 P at 2.21 Å, where Si had 4 P at 2.25 Å. At a charge of −1, it has 4 P at 2.24 to 2.42 Å, where Si had 4 P at 2.25 Å.", "With self-interaction taken out, the study in r²SCAN traps an electron 0.39 eV from the conduction-band bottom, at a charge of 0. Methods can differ by half an eV or more on such a carrier, even on one structure.", "These further numbers aren't settled. A state at a charge of 0 isn't counted, since a carrier is bound less than in r²SCAN with its self-interaction taken out. If it is counted, then by HSE06's own states, at +1, 0 and −1, (+1/0) lies 0.23 eV below the conduction-band bottom, and (0/−1) lies 0.04 eV below the conduction-band bottom.", "No starting structure put a second electron into the first one's distortion, so a state with two may lie lower than any here, which would deepen its level or add one."], "on_the_method": {"known_error": "This sort of defect wasn't checked systematically, but donors' levels deeper than 0.1 eV were 0.3 eV from measured ones on average, and anion vacancies' 0.5 eV."}}, "run_times": {"this_property": ["Our DFT code, r²SCAN single point (8 atoms, 75 k-points): 6 s on 4 vCPUs (Intel Xeon Platinum 8488C).", "Our DFT code, HSE06 single point with band energies (8 atoms, 75 k-points, bands at 3 k-points): 46 s on 16 vCPUs (AMD EPYC).", "Our DFT code, r²SCAN single point with band energies (8 atoms, 128 k-points, bands at 4 k-points): 6 s on 4 vCPUs (AMD EPYC).", "Our DFT code, r²SCAN DFPT Γ-point phonons, permittivity and Born charges with their ground state (8 atoms, 5×5×5 k-mesh, further k-points of its own for the field's response): 25 s on 16 vCPUs (AMD EPYC).", "pydefect, finite-size charge corrections, 30 runs: 2 to 4 s each on 4 vCPUs (AMD EPYC), summing to 73 s.", "Its runs, timed or not, include those on the perfect crystal, and the semilocal search for the defect's structures."]}}